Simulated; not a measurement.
{"formula": "K2BaMo2O8", "space_group": "R-3m", "property": "phonon spectrum", "method": {"name": "harmonic phonons by finite displacements in r²SCAN", "program": "Our DFT code for the forces and phonopy 4.13 for the interpolation, with our own scripts for the force constants and sums", "known_error": "In our tests of r²SCAN, 11 of 136 crystals with a measured structure had an imaginary mode, and in 7 crystals whose lowest mode was at 20i to 73i cm⁻¹, VASP's lay within 9 cm⁻¹ of it."}, "notes": ["The force constants are from frozen waves at 4 distinct wavevectors, on a superlattice that is at least 11 Å across.", "The LO–TO splitting is from Born charges and ε∞ found by perturbation theory in our DFT code with r²SCAN.", "The optical frequencies at Γ are without the shift of the longitudinal modes.", "The zone's boundary is listed only where a wave doubles the cell.", "The dispersion's lines are in the reciprocal axes of the conventional cell, and run from Γ up to the wave that doubles the primitive cell. A point with * is interpolated, which is least sure for the lowest branches, and can make a real mode imaginary. At ζ = 0 the longitudinal modes have their shift for that direction.", "A negative frequency is an imaginary one.", "Wavevectors q are in the reciprocal axes of the conventional cell.", "The remaining notes are on the crystal's structure and ground state.", "In a wide-gap oxide of Ti, V, Nb, Ta, Mo or W, the gap in r²SCAN is typically 0 to 15% below the measured edge of absorption, by our tests."], "caution": "Some of these results are doubtful; see the notes after them.", "values": {"has_imaginary_modes": true, "most_imaginary_frequency_cm-1": -39, "most_imaginary_at": "q = (0, 0, 3/2)", "highest_frequency_cm-1": 926, "optical_frequencies_at_gamma_cm-1": [-28, -28, 58, 77, 77, 80, 93, 93, 111, 111, 112, 132, 132, 132, 147, 147, 160, 168, 314, 314, 315, 315, 332, 332, 332, 351, 351, 384, 831, 831, 834, 834, 858, 861, 918, 919], "highest_longitudinal_frequency_at_gamma_cm-1": 925, "frequencies_at_zone_boundary_cm-1": {"q = (0, 0, 3/2)": [-39, -39, 38, 38, 54, 54, 58, 79, 79, 101, 101, 111, 111, 117, 131, 131, 136, 144, 144, 165, 171, 318, 318, 322, 322, 326, 326, 349, 349, 373, 381, 827, 827, 838, 838, 863, 905, 918, 925], "q = (1/2, 0, 1/2)": [-34, 44, 49, 56, 68, 76, 78, 78, 83, 100, 103, 120, 123, 124, 139, 144, 157, 157, 157, 160, 161, 300, 304, 309, 322, 325, 334, 343, 348, 367, 368, 828, 839, 843, 848, 870, 908, 916, 920], "q = (0, 1/2, 1)": [-29, 46, 49, 54, 56, 77, 78, 88, 97, 99, 104, 118, 118, 128, 139, 144, 149, 155, 155, 161, 167, 305, 311, 315, 320, 325, 329, 333, 349, 356, 372, 830, 837, 841, 861, 885, 895, 915, 917]}, "dispersion_cm-1": {"(ζ, 0, 0)": {"ζ = 0": [-28, 0, 0, 0, 14, 57, 77, 77, 80, 93, 111, 111, 112, 119, 132, 132, 132, 147, 160, 168, 178, 314, 314, 315, 323, 331, 332, 335, 351, 351, 384, 831, 831, 834, 858, 861, 911, 918, 919], "ζ = 3/4*": [-35, 37, 37, 45, 58, 63, 86, 88, 93, 98, 100, 109, 116, 119, 132, 135, 144, 147, 153, 157, 173, 311, 312, 316, 322, 325, 327, 346, 349, 364, 373, 827, 837, 839, 857, 860, 904, 917, 921], "ζ = 1*": [-36, -36, 29, 29, 58, 62, 62, 65, 79, 100, 100, 111, 111, 114, 131, 131, 141, 145, 145, 159, 180, 316, 316, 320, 320, 328, 328, 349, 349, 371, 382, 828, 828, 838, 838, 862, 905, 918, 925], "ζ = 3/2": [-29, 46, 49, 54, 56, 77, 78, 88, 97, 99, 104, 118, 118, 128, 139, 144, 149, 155, 155, 161, 167, 305, 311, 315, 320, 325, 329, 333, 349, 356, 372, 830, 837, 841, 861, 885, 895, 915, 917]}, "(ζ, ζ, 0)": {"ζ = 0": [-28, 0, 0, 0, 14, 57, 77, 77, 80, 93, 111, 111, 112, 119, 132, 132, 132, 147, 160, 168, 178, 314, 314, 315, 323, 331, 332, 335, 351, 351, 384, 831, 831, 834, 858, 861, 911, 918, 919], "ζ = 1/3*": [10, 20, 59, 67, 73, 74, 78, 80, 96, 100, 107, 111, 120, 121, 142, 147, 149, 157, 158, 159, 166, 307, 309, 314, 322, 325, 330, 338, 338, 365, 368, 828, 830, 853, 860, 876, 900, 914, 916], "ζ = 1/2": [-29, 46, 49, 54, 56, 77, 78, 88, 97, 99, 104, 118, 118, 128, 139, 144, 149, 155, 155, 161, 167, 305, 311, 315, 320, 325, 329, 333, 349, 356, 372, 830, 837, 841, 861, 885, 895, 915, 917]}, "(0, 0, ζ)": {"ζ = 0": [-28, -28, 0, 0, 0, 57, 77, 77, 80, 93, 93, 111, 111, 112, 132, 132, 139, 147, 147, 160, 194, 314, 314, 315, 315, 331, 331, 351, 351, 366, 384, 831, 831, 834, 834, 861, 906, 918, 925], "ζ = 3/4*": [-34, -34, 21, 21, 51, 58, 67, 67, 79, 98, 98, 111, 111, 113, 131, 131, 142, 146, 146, 158, 185, 315, 315, 319, 319, 330, 330, 350, 350, 369, 383, 829, 829, 837, 837, 862, 905, 918, 926], "ζ = 3/2": [-39, -39, 38, 38, 54, 54, 58, 79, 79, 101, 101, 111, 111, 117, 131, 131, 136, 144, 144, 165, 171, 318, 318, 322, 322, 326, 326, 349, 349, 373, 381, 827, 827, 838, 838, 863, 905, 918, 925]}}, "density_of_states": {"bin_width_cm-1": 50, "percent_of_modes": [5, 16, 19, 10, 0, 0, 20, 5, 0, 0, 0, 0, 0, 0, 0, 0, 8, 6, 7], "percent_imaginary": 2.7}, "mean_frequency_cm-1": null, "zero_point_energy_meV_per_atom": null, "vibrational_entropy_J_per_K_mol_atoms": null, "isochoric_heat_capacity_J_per_K_mol_atoms": null}, "structure": {"cell": {"a": 5.999, "c": 21.411}, "sites": [["K", "6c", 0, 0, 0.1963], ["Ba", "3a", 0, 0, 0], ["Mo", "6c", 0, 0, 0.4041], ["O", "6c", 0, 0, 0.3217], ["O", "18h", 0.1613, 0.8387, 0.5694]], "relaxed_in": "r²SCAN", "starting_structure": "a calculated one from the Materials Cloud three-dimensional crystals database, as copied in the data set Massive Atomic Diversity"}, "ground_state": {"method": "r²SCAN", "program": "our DFT code", "energy_above_hull_meV_per_atom": 0, "magnetic_order": "none"}, "notes_on_the_results": {"notes": ["There are imaginary modes at 4 of the 4 wavevectors that were calculated. The lowest calculated mode is 39i cm⁻¹ at q = (0, 0, 3/2). It has 50% of its kinetic energy on Ba and 48% on O, and moves the atoms mostly perpendicular to c. O moves furthest. So the crystal would distort at 0 K, unless zero-point motion prevents it. Heat can make such a structure stable, which harmonic phonons can't show.", "The sums over the modes don't count as values, since they need every mode to be real. With every imaginary mode, which is 2.7% of all, taken as a real one of the same size, the sums over the zone give a mean frequency of 319 cm⁻¹, a zero-point energy of 59.4 meV per atom, and at 298 K an entropy of 29.1 and a heat capacity of 19.7 J/(K·mol of atoms). The lowest gap in the spectrum runs from 194 to 300 cm⁻¹."]}, "run_times": {"this_property": ["Our DFT code, r²SCAN single point, 13 runs (13 atoms, 4×4×4 k-mesh): 10 to 28 s each on 4 vCPUs (AMD EPYC), summing to 4.7 min.", "Our DFT code, r²SCAN single point, 32 runs (26 atoms, 32 k-points): 14 to 19 s each on 16 vCPUs (AMD EPYC), summing to 8.3 min.", "Our DFT code, r²SCAN DFPT permittivity and Born charges with their ground state (13 atoms, 50 k-points, further k-points of its own for the field's response): 9 s on 16 vCPUs (AMD EPYC).", "phonopy, phonon spectrum and thermal properties from given force constants (13 atoms): 4 s on 4 vCPUs (AMD EPYC).", "phonopy, phonon density of states from given force constants (13 atoms): 3 s on 4 vCPUs (AMD EPYC).", "phonopy, phonon dispersion from given force constants (13 atoms): 2 s on 4 vCPUs (AMD EPYC).", "Together these used 2.6 vCPU-hours."]}}